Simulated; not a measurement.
{"property": "core-level binding energies and their shifts (XPS)", "surface": "α-cristobalite SiO₂(101) with 4.9 single silanols per nm²", "species": "HCHO (formaldehyde), after a reaction on the surface. It has become CH3O2 (with OH from the slab, bonded to the surface's Si). Within the slab 1 Si–O bond opened.", "structure_from": "r²SCAN+rVV10 in our DFT code relaxed it, after a search with a learned potential. That search was for the whole adsorbate and met this product on the way, so other products may lie lower, and the barrier to it wasn't calculated. In that functional it lies at -1.06 eV from the clean slab and the free adsorbate.", "series": ["Core levels of the products of the adsorption of aldehydes and ketones on α-cristobalite SiO₂(101) with 4.9 single silanols per nm², changing the groups on the carbonyl", "Core levels of the products of the adsorption of HCHO on hydroxylated crystalline oxides, changing the oxide", "Core levels of the products of the adsorption of HCHO on hydroxylated SiO₂, changing its form and face", "Core levels of the products of the adsorption of HCHO on the metals, nitrides and oxides that meet in selective deposition, changing the surface"], "slab": "The slab was cut from the bulk crystal, with two sheets of tetrahedra. Its lowest layers are held at the bulk's places, and their cut bonds are capped with H. Its top was annealed with the learned potential PET-MAD-S 1.6, and r²SCAN+rVV10 then chose among several forms. Here its cell has 65 O, 32 Si, 18 H and C in all, on 1.63 nm², which makes 0.61 of the added species per nm².", "definition": "A binding energy is the energy that takes one electron out of that atom's core shell, with the other electrons relaxed and the nuclei held, as in the main line of an X-ray photoelectron spectrum (XPS). It counts from the clean face's vacuum level, with the substrate's own lines held where they are on the clean face, as spectra are aligned in practice. A measured spectrum counts from the sample's Fermi level, and so lies several eV lower, so it's the distances between the lines here, the substrate's included, that compare with one. A shift is this line less the other, so that a positive one is a higher binding energy. Its initial-state part is the change in the depth of the shell's Kohn–Sham level without a hole, and its final-state part is the rest, which is negative where the hole is better screened. Satellites, multiplets and vibrations are left out.", "method": "Plane-wave PAW DFT in VASP 6.6.1, in r²SCAN, HSE06 and PBEsol, all on that one structure, with a cutoff of 450 eV, real-space projectors, Gaussian smearing of 0.05 eV, the Γ point, and the Coulomb kernel cut off across the vacuum. The PAW files are O, Si_GW, H and C. Each energy is the difference of two self-consistent total energies, with and without the hole (ΔSCF). The hole is spherical and has no spin, and the rest of the core is frozen. The runs have no spin. The electron leaves the slab. Our own classical correction turns the thin slab, with a hole in every cell, into a thick solid with one hole. It treats the hole as a charge in a layered dielectric (after Komsa and Pasquarello, Phys. Rev. Lett. 110, 095505, 2013), whose permittivity is the slab's own answer to a field in r²SCAN. With a hole the bands' fillings are held, with few or no empty bands, so VASP's warnings of too few bands and of their order are expected. The energy is minimised until a step gains under 3 meV, or for at most 16 steps (twice, if those still gain over 30), in PBEsol from the ground state's orbitals, and then in each other functional from the last one's. That aims at the state which grows out of the ground state, though where the hole pulls an empty level down, electrons can drift into it. Charges are Bader's, from critic2, and count the hole's own. They're only a rough guide to a shift, since a hole makes its atom's basin swell, and the border between two atoms of one element moves easily. So a species' gain of Bader electrons overstates what the hole draws from the slab, most of all where its atom is bonded to the surface. A bond here is a distance within about 0.4 Å of the sum of two covalent radii.", "scale": "The calculation gives only differences, so each functional is made to match one measured line of each element, which no shift depends on: O 1s at 539.9 eV in H2O gas (as given by Ozaki et al., 2016); C 1s at 290.84 eV in CH4 gas (as given by Wang and Chong, 2025); Si 2p3/2 at 107.1 eV in SiH4 gas (our estimate from the 107.3 eV that Ozaki et al., 2016 give for Si 2p, which we take for the doublet's centre).", "known_errors": "Our lab check was on OH, water and small molecules on oxides, half of them on TiO₂. r²SCAN missed 14 measured shifts between two lines of one element in one sample by 0.30 eV on average, or 11% of their mean size (HSE06 by 0.31 eV and PBEsol by 0.29 eV), and by 1.1 at most, and had the right sign in 14 of the 14 of 0.2 eV or more. It missed 4 distances between lines of unlike elements by 0.34 eV on average, or 0.16% (HSE06 by 0.26 eV and PBEsol by 0.53 eV), and by 0.5 at most. That met our own marks. It had no case like this one, with such a species on this sort of substrate, so these values' errors may be larger. On the molecules by which we chose the PAW files, r²SCAN's shifts differed on average from those of all-electron PySCF, whose whole core relaxes, by 0.03 eV for O (2%; 8 molecules; 0.05 eV in the final-state part alone), 0.05 eV for C (1%; 10 molecules; 0.03 eV in the final-state part alone) and 0.18 eV for Si (7%; 6 molecules; 0.11 eV in the final-state part alone). In tests on a few insulators and semiconductors, a line moved by 0.03 eV on average and 0.16 at most with the holes twice as far apart, at the same coverage (21 holes, in PBEsol); by 0.03 eV on average and 0.10 at most with a thicker slab (9 holes, in PBEsol); by 0.01 eV on average and 0.08 at most with a finer k-mesh (15 holes, in PBEsol); by 0.03 eV on average and 0.13 at most with a cutoff of 600 eV and exact projectors (9 holes, in r²SCAN). Between our thin slabs of one compound, the distance of the substrate's own lines from each other varies by up to about 0.4 eV (0.7 in SrTiO₃). No shift of a surface species from a free molecule was checked against measurements, and such a one also has the error of the face's vacuum level. The lines are for this coverage, and include the field of the species in the other cells. In three PBEsol tests outside metals, a quarter of the coverage moved a line by 0.14 to 0.37 eV, or 14 to 27% of the species' change to the vacuum level. A line also depends on its structure: bonds 0.02 Å shorter moved one molecule's Hf 4f by 0.22 eV.", "substrate": {"about": "Its own lines are of a hole on one atom near the clean slab's middle, which is only 4 Å under its outermost atoms, moved by their initial-state shifts to the mean of that element's atoms there.", "binding_energy_eV": {"Si 2p3/2": {"r²SCAN": 108.64, "HSE06": 108.69, "PBEsol": 108.4}, "O 1s": {"r²SCAN": 537.97, "HSE06": 537.95, "PBEsol": 537.94}}, "electronic_permittivity_in_the_slab's_middle_in_r²SCAN": 2.2, "change_of_the_vacuum_level_from_the_clean_face's_in_r²SCAN_eV": -0.11}, "lines": [{"line": "O 1s", "atom": "O1", "which_is": "O in CH2O, bonded to C, and to Si of the surface", "atoms_like_it_with_itself": 1, "bond_lengths_ang": {"C": [1.41], "surface Si": [1.61]}, "height_over_the_clean_face's_outermost_heavy_atom_ang": -0.3, "binding_energy_eV": {"r²SCAN": 538.1, "HSE06": 538.09, "PBEsol": 538.13}, "shifts": [{"from": "the substrate's own line", "eV": {"r²SCAN": 0.13, "HSE06": 0.14, "PBEsol": 0.19}, "initial-state_part_in_r²SCAN_eV": 0.05, "final-state_part_in_r²SCAN_eV": 0.08}, {"from": "free HCHO's O bonded to C", "eV": {"r²SCAN": -1.34, "HSE06": -1.33, "PBEsol": -1.48}, "initial-state_part_in_r²SCAN_eV": 0.17, "final-state_part_in_r²SCAN_eV": -1.51}], "in_r²SCAN": {"bader_charge_without_and_with_the_hole_e": [-1.42, -0.79], "species'_gain_of_bader_electrons_with_the_hole": 0.27, "correction_for_the_hole's_images_already_included_eV": 2.03}}, {"line": "C 1s", "atom": "C2", "which_is": "C in CH2O, bonded to 2 H and O, and to O of the surface", "atoms_like_it_with_itself": 1, "bond_lengths_ang": {"H": [1.09, 1.1], "O": [1.41], "surface O": [1.4]}, "height_over_the_clean_face's_outermost_heavy_atom_ang": 0.9, "binding_energy_eV": {"r²SCAN": 293.97, "HSE06": 294.05, "PBEsol": 293.83}, "shifts": [{"from": "free HCHO's C bonded to 2 H and O", "eV": {"r²SCAN": -0.67, "HSE06": -0.62, "PBEsol": -0.75}, "initial-state_part_in_r²SCAN_eV": 0.74, "final-state_part_in_r²SCAN_eV": -1.41}], "in_r²SCAN": {"bader_charge_without_and_with_the_hole_e": [1.09, 0.01], "species'_gain_of_bader_electrons_with_the_hole": 0.65, "correction_for_the_hole's_images_already_included_eV": 2.14}}, {"line": "Si 2p3/2", "atom": "Si3", "which_is": "surface Si bonded to 3 O, and to O of the species", "atoms_like_it_with_itself": 1, "bond_lengths_ang": {"O": [1.61, 1.62, 1.62], "species O": [1.61]}, "height_over_the_clean_face's_outermost_heavy_atom_ang": -1.8, "binding_energy_eV": {"r²SCAN": 108.55, "HSE06": 108.6, "PBEsol": 108.31}, "shifts": [{"from": "the substrate's own line", "eV": {"r²SCAN": -0.1, "HSE06": -0.09, "PBEsol": -0.09}, "initial-state_part_in_r²SCAN_eV": -0.1, "final-state_part_in_r²SCAN_eV": 0.0}], "in_r²SCAN": {"bader_charge_without_and_with_the_hole_e": [3.23, 3.5], "correction_for_the_hole's_images_already_included_eV": 1.92}}, {"line": "O 1s", "atom": "O4", "which_is": "surface O bonded to H, and to C of the species", "atoms_like_it_with_itself": 1, "bond_lengths_ang": {"H": [0.97], "species C": [1.4]}, "hydrogen_bonds": ["donated to O, 1.86 Å from the H", "accepted from O, 1.83 Å from the H"], "height_over_the_clean_face's_outermost_heavy_atom_ang": 1.0, "binding_energy_eV": {"r²SCAN": 538.72, "HSE06": 538.73, "PBEsol": 538.73}, "shifts": [{"from": "the substrate's own line", "eV": {"r²SCAN": 0.75, "HSE06": 0.78, "PBEsol": 0.79}, "initial-state_part_in_r²SCAN_eV": 0.28, "final-state_part_in_r²SCAN_eV": 0.47}], "in_r²SCAN": {"bader_charge_without_and_with_the_hole_e": [-1.22, -0.74], "correction_for_the_hole's_images_already_included_eV": 2.13}}], "agreement_of_the_functionals": {"shifts_whose_sign_they_agree_on": 4, "shifts_whose_sign_they_disagree_on": 0, "other_shifts_within_0.1_eV_of_zero_in_one_or_more": 1, "their_mean_span": "0.08 eV, or 13% of the shifts' mean size"}, "clean_face's_top_atoms'_binding_energies_in_r²SCAN_eV": ["O bonded to H and Si, 0.3 Å deep: 538.52", "Si bonded to 4 O, 1.4 Å deep: 108.74", "O bonded to 2 Si, 1.3 Å deep: 538.13", "Si bonded to 4 O, 1.8 Å deep: 108.64", "O bonded to 2 Si, 1.9 Å deep: 538.04", "Si bonded to 4 O, 2.3 Å deep: 108.73", "O bonded to 2 Si, 2.9 Å deep: 537.98", "Si bonded to 4 O, 2.9 Å deep: 108.63"], "structure": {"about": "In Å, with z along the outward normal. The atoms with lines are numbered, and the rest of the species and the slab's nearest atoms follow.", "cell_ang": [[12.857, 0.0, 0.0], [-2.052, 12.692, 0.0], [0.0, 0.0, 20.0]], "atoms": ["O1 0.00 0.00 0.00", "C2 0.72 0.04 1.21", "Si3 0.20 -0.66 -1.46", "O4 1.40 1.25 1.35", "H -0.02 -0.02 2.01", "H 1.41 -0.81 1.27", "H 2.32 1.10 1.05", "O -1.26 -1.10 -1.99", "O 0.88 0.40 -2.47", "O 1.08 -2.01 -1.43", "H 0.56 2.75 0.73", "H 4.08 -0.59 0.48", "O 0.03 3.50 0.39", "O 3.87 0.34 0.37", "Si -2.74 -0.45 -2.01", "Si 1.00 -3.56 -1.91", "Si 1.64 1.83 -2.52", "O 2.85 1.89 -1.44", "O -2.57 1.10 -1.60"]}, "run_times": ["the ground state of a slab in VASP, in PBEsol and then r²SCAN and then HSE06, with its answer to a field (116 atoms): 1,451 s on 16 vCPUs (AMD EPYC).", "a core hole of a slab in VASP, in PBEsol and then r²SCAN and then HSE06, 4 runs (116 atoms): 499 to 836 s each on 16 vCPUs (AMD EPYC, Intel Xeon)."]}